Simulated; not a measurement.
{"formula": "C6H6CoN8O4", "space_group": "C2/c", "property": "magnetic ground state among collinear orders", "method": {"name": "r²SCAN+rVV10", "program": "dft", "known_error": "On insulators without a U in our tests, it told rightly whether a magnet has a net moment or is an antiferromagnet in 124 of 135, missed measured ordered moments by 0.4 μB on average, and gave an order to 9 of 22 that really have none. Its competing phases and elements may have used one too. Put on one zero, their energies agreed within 0.13 meV per atom in nine of ten, but about one magnetic run in fifty ended in another state."}, "notes": ["The moments are spins alone, and a site's is that within a sphere whose radius is about 0.4 of its atom's shortest bond.", "A label such as O1 counts that element's sites, in the structure's order.", "Without a U, the gap in r²SCAN+rVV10 of a compound with moments on an open d shell can be several times too narrow."], "caution": "Some of these results are doubtful; see the notes after them.", "structure": {"cell": {"a": 14.333, "b": 8.017, "c": 9.486, "beta": 118.39}, "sites": [["Co", "4e", 0, 0.0452, 0.25], ["C", "8f", 0.0258, 0.2269, 0.5447], ["C", "8f", 0.0918, 0.3538, 0.6751], ["C", "8f", 0.2158, 0.1232, 0.2551], ["O", "8f", 0.0303, 0.1301, 0.9233], ["O", "8f", 0.0287, 0.2348, 0.415], ["N", "8f", 0.169, 0.4813, 0.0408], ["N", "8f", 0.1644, 0.0444, 0.3195], ["N", "8f", 0.1815, 0.4152, 0.6597], ["N", "8f", 0.2383, 0.0424, 0.9461], ["H", "8f", 0.0407, 0.4596, 0.6647], ["H", "8f", 0.1209, 0.2988, 0.7934], ["H", "8f", 0.1815, 0.1977, 0.1478]], "relaxed_in": "r²SCAN+rVV10", "starting_structure": "a measured one from the Crystallography Open Database"}, "values": {"magnetic_order": "ferromagnetic", "kind_of_order_is_decided_in_this_method": false, "net_moment_μB_per_formula_unit": 3.0, "magnetisation_T": 0.15, "site_moments_μB": {"Co": 2.58, "O1": 0.03, "O2": 0.04}, "list_of_orders": [{"order": "spins opposed in none of the Co–Co pairs at 4.80 Å and all at 7.23 Å", "energy_meV_per_magnetic_atom": -0.1}, {"order": "spins opposed in none of the Co–Co pairs at 4.80 Å and half at 7.23 Å", "energy_meV_per_magnetic_atom": 0.0}, {"order": "parallel spins", "energy_meV_per_magnetic_atom": 0}, {"order": "spins opposed in half of the Co–Co pairs at 4.80 Å and half at 7.23 Å", "energy_meV_per_magnetic_atom": 0.7}, {"order": "spins opposed in all of the Co–Co pairs at 4.80 Å and half at 7.23 Å", "energy_meV_per_magnetic_atom": 1.5}]}, "ground_state": {"method": "r²SCAN+rVV10", "program": "dft", "energy_above_hull_meV_per_atom": 276}, "notes_on_the_results": {"notes": ["By their coarse meshes of k-points, the list's energies can be several meV off.", "The magnetic order is undecided, since the lowest states are too close to rank with confidence. One of them has opposed spins and no net moment, and the values are for another.", "No state is clearly lower than this one, of those found from ten collinear starts. The list's distances and energies, per Co, are from rougher runs with fewer k-points, on the structure relaxed from parallel spins. With the full k-points, and relaxed only where that promised a gain, the best other state lies 0.1 meV per Co lower. That is so slight that parallel spins are shown by convention. In the rougher runs, an opposed order at +1.5 meV per Co has a gap in r²SCAN+rVV10 that is 0.10 eV wider than parallel spins'. The list leaves out further states, from +0.7 up."]}}